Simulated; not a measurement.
{"formula": "C11H16Cl3N5Pd", "space_group": "P-1", "property": "relaxed structure and formation energy", "method": {"name": "r²SCAN+rVV10", "program": "dft", "known_error": "On molecular and organic crystals with hydrogen in our tests, none with a Hubbard U, it put 14 formation energies 0.1 eV per atom below their measured enthalpies, and made volumes 5% too small, on average. Its competing phases and elements may have used any of our builds. Put on one zero, their energies agreed within 0.13 meV per atom in nine of ten, but about one magnetic run in fifty ended in another state."}, "notes": ["The hull is built from a list of measured and predicted phases of these elements, in the same method. Most of those were relaxed by a learned potential and then loosely by DFT, which in a few left the potential's cell as it was.", "In our tests the cohesive energies of 22 transition metals missed by 0.4 eV per atom on average, and a compound carries its elements' errors in proportion.", "The formation energy leaves out zero-point energy, which matters with so much hydrogen, and in our tests those of compounds rich in N–H bonds lay 0.06 to 0.19 eV per atom below their measured enthalpies.", "The cohesive energy is relative to free atoms, and not to free molecules.", "An organic compound can lie far above the hull and still keep, since its bonds change only over high barriers.", "The groups are judged by their atoms' distances, and leave out bonds to metals.", "A label such as C1 counts that element's sites, in the structure's order.", "The formation energy is relative to fcc Pd (ferromagnetic in r²SCAN+rVV10, unlike the real metal; the moments lower that metal by about 10 meV per Pd atom), graphite, N₂ molecules, H₂ molecules and Cl₂ molecules.", "Our list of phases has no other structure of this formula, so none was compared.", "In a crystal of molecules, the gap in r²SCAN+rVV10 was typically 35 to 45% narrower than by G₀W₀ in our tests."], "values": {"formation_energy_eV_per_atom": -0.211, "energy_above_hull_meV_per_atom": 199, "cohesive_energy_eV_per_atom": 4.5, "band_gap_eV": 2.54, "gap_is_direct": false, "least_direct_gap_eV": 2.58, "density_g_per_cm3": 1.98, "volume_Å3_per_atom": 10.05, "magnetic_order": "none", "covalent_groups_of_non_metals_per_formula_unit": {"C11H16ClN5": 1}, "dimensions_of_bonding": 0, "is_polar": false, "nearest_neighbours_Å": {"N–H": 1.01, "C–H": 1.08, "C–N": 1.29, "C–C": 1.39, "C–Cl": 1.74, "Pd–N": 1.96, "H–Cl": 2.15}, "neighbours": {"Pd": "2 N at 1.96 and 1.98 Å (88° apart) and 2 Cl at 2.32 and 2.33 Å [PdN₂Cl₂ square, angles 87 to 93°]", "C1, C3, C4 and C7": "1 H at 1.08 Å and 2 C at 1.39 to 1.40 Å (C–C–C 119 to 121°)", "C2": "2 C at 1.39 Å (121° apart) and 1 Cl at 1.74 Å", "C5 and C8": "3 N at 1.29 to 1.39 Å", "C6": "2 C at 1.40 Å and 1 N at 1.41 Å", "C9 and C11": "3 H at 1.09 Å and 1 C at 1.52 Å", "C10": "1 H at 1.10 Å, 1 N at 1.46 Å and 2 C at 1.52 Å", "N1 and N2": "1 H at 1.01 Å, 1 C at 1.29 to 1.30 Å and 1 Pd at 1.96 to 1.98 Å (C–N–Pd 129 to 130°)", "N3, N4 and N5": "1 H at 1.01 to 1.03 Å and 2 C at 1.34 to 1.46 Å (C–N–C 124 to 127°)", "H1": "1 N at 1.01 Å", "H2, H4, H5, H6, H7, H8, H9, H10, H13, H14 and H15": "1 C at 1.08 to 1.10 Å", "H3": "1 N at 1.01 Å, facing 1 Cl at 2.86 Å (N–H···Cl 167°)", "H11": "1 N at 1.03 Å, facing 1 Cl at 2.15 Å (N–H···Cl 162°)", "H12 and H16": "1 N at 1.01 to 1.02 Å, facing 1 Cl at 2.30 to 2.50 Å (N–H···Cl 153 to 161°)", "Cl1": "1 C at 1.74 Å", "Cl2 and Cl3": "1 H at 2.15 to 2.30 Å (bonded to another atom) and 1 Pd at 2.32 to 2.33 Å"}, "shortest_distances_of_other_pairs_Å": {"Pd–Pd": 3.63}, "lowest_mixture_of_other_formulas": [{"formula": "NH4Cl", "space_group": "P-43m", "share_of_atoms": 0.433, "formation_energy_eV_per_atom": -0.706, "structure_is_from": "the Materials Project"}, {"formula": "C", "share_of_atoms": 0.294}, {"formula": "Pd(NH3)4Cl2·4NH3", "space_group": "P2_1/c", "share_of_atoms": 0.194, "formation_energy_eV_per_atom": -0.468}, {"formula": "C3H6N6", "space_group": "P2_1/c", "share_of_atoms": 0.056, "formation_energy_eV_per_atom": -0.23}, {"formula": "Pd", "share_of_atoms": 0.022}], "energy_above_that_mixture_meV_per_atom": 199}, "structure": {"cell": {"a": 8.2, "b": 8.446, "c": 11.504, "alpha": 79.25, "beta": 67.91, "gamma": 82.27}, "sites": [["Pd", "2i", 0.1022, 0.3167, 0.4334], ["C", "2i", 0.0083, 0.2031, 0.9653], ["C", "2i", 0.0507, 0.2225, 0.0675], ["C", "2i", 0.0933, 0.2885, 0.8464], ["C", "2i", 0.1764, 0.3273, 0.0528], ["C", "2i", 0.2137, 0.5765, 0.6358], ["C", "2i", 0.2132, 0.4005, 0.8312], ["C", "2i", 0.2547, 0.4183, 0.9352], ["C", "2i", 0.2668, 0.7812, 0.444], ["C", "2i", 0.3538, 0.8976, 0.1489], ["C", "2i", 0.378, 0.9776, 0.2492], ["C", "2i", 0.461, 0.9243, 0.8058], ["N", "2i", 0.0506, 0.5617, 0.6541], ["N", "2i", 0.1038, 0.803, 0.4496], ["N", "2i", 0.2973, 0.4944, 0.7135], ["N", "2i", 0.3174, 0.6767, 0.5346], ["N", "2i", 0.4004, 0.8562, 0.3515], ["H", "2i", -0.0138, 0.4863, 0.733], ["H", "2i", 0.088, 0.8803, 0.0228], ["H", "2i", 0.0835, 0.8863, 0.3799], ["H", "2i", 0.0711, 0.2626, 0.765], ["H", "2i", 0.2119, 0.3395, 0.1323], ["H", "2i", 0.2454, 0.8181, 0.1894], ["H", "2i", 0.2618, 0.0589, 0.2904], ["H", "2i", 0.3496, 0.5035, 0.9235], ["H", "2i", 0.3284, 0.9898, 0.0765], ["H", "2i", 0.3421, 1.0026, 0.8446], ["H", "2i", 0.4186, 0.5292, 0.7009], ["H", "2i", 0.4427, 0.6861, 0.5293], ["H", "2i", 0.4471, 0.8668, 0.733], ["H", "2i", 0.4737, 0.8241, 0.1039], ["H", "2i", 0.4732, 0.8301, 0.8817], ["H", "2i", 0.4835, 0.151, 0.6345], ["Cl", "2i", 0.0538, 0.889, 0.7851], ["Cl", "2i", 0.2847, 0.1676, 0.5342], ["Cl", "2i", 0.3294, 0.4635, 0.284]], "relaxed_in": "r²SCAN+rVV10", "before_relaxation": {"source": "a measured one from the Crystallography Open Database", "space_group": "P-1", "cell": {"a": 8.198, "b": 8.614, "c": 11.882, "alpha": 78.27, "beta": 70.85, "gamma": 84.53}, "sites": [["Pd", "2i", 0.0911, 0.3106, 0.4399], ["C", "2i", 0.0318, 0.2125, 0.9502], ["C", "2i", 0.0703, 0.2428, 0.048], ["C", "2i", 0.1141, 0.2946, 0.8352], ["C", "2i", 0.1882, 0.3557, 0.0336], ["C", "2i", 0.2227, 0.5846, 0.6295], ["C", "2i", 0.2272, 0.4132, 0.8199], ["C", "2i", 0.2634, 0.4417, 0.9201], ["C", "2i", 0.272, 0.7863, 0.4421], ["C", "2i", 0.3569, 0.8934, 0.1565], ["C", "2i", 0.3821, 0.977, 0.2506], ["C", "2i", 0.4616, 0.9199, 0.8008], ["N", "2i", 0.0609, 0.5708, 0.6469], ["N", "2i", 0.1126, 0.8031, 0.4447], ["N", "2i", 0.3083, 0.5043, 0.7042], ["N", "2i", 0.3227, 0.6856, 0.5323], ["N", "2i", 0.4022, 0.8624, 0.3545], ["H", "2i", 0.0116, 0.4975, 0.7062], ["H", "2i", 0.049, 0.8627, 0.0386], ["H", "2i", 0.0924, 0.8739, 0.388], ["H", "2i", 0.0938, 0.2705, 0.7682], ["H", "2i", 0.2161, 0.3731, 0.0997], ["H", "2i", 0.2566, 0.8296, 0.1927], ["H", "2i", 0.2795, 0.0446, 0.279], ["H", "2i", 0.3398, 0.5204, 0.9101], ["H", "2i", 0.3415, 0.971, 0.09], ["H", "2i", 0.3599, 0.9844, 0.8295], ["H", "2i", 0.4191, 0.5087, 0.68], ["H", "2i", 0.43, 0.6868, 0.5264], ["H", "2i", 0.4504, 0.8696, 0.7388], ["H", "2i", 0.4566, 0.8269, 0.1275], ["H", "2i", 0.4753, 0.8404, 0.8668], ["H", "2i", 0.4954, 0.1573, 0.6405], ["Cl", "2i", 0.033, 0.8638, 0.8081], ["Cl", "2i", 0.268, 0.1641, 0.5421], ["Cl", "2i", 0.3151, 0.4529, 0.2952]]}}, "measured": ["Measured at an unlisted temperature: a = 8.198 Å, b = 8.614 Å, c = 11.882 Å, α = 78.27°, β = 70.85° and γ = 84.53° (Bentefrit et al., Zeitschrift für Kristallographie - New Crystal Structures 217, 505, 2002; COD 8100744). The relaxed volume is 6.7% smaller. In the measured cell, the relaxed fractional coordinates put the farthest atom 0.43 Å from its measured place."], "notes_on_the_results": {"notes": ["DFT reaches this structure both by itself and after a learned potential has taken the relaxation's first steps. No distortion of lower symmetry was looked for, except any that an order of spins or orbitals brings, so the crystal may be unstable against one.", "Its volume ends 7% smaller than in the measured structure from which it began. The calculation leaves out thermal and zero-point expansion.", "The strongest bonds, judged by their lengths, form separate PdC₁₁N₅H₁₆Cl₃ groups, and the shortest contact between those is H–Cl at 2.15 Å. Between atoms other than H it is N–Cl at 3.14 Å.", "No moments survive from a start with parallel spins.", "The band gap is indirect, from a point near k = (0.31, 0.49, 0.65) to the zone-boundary point k = (0.5, 0, 0.5). The least direct gap lies at a point near k = (0.5, −0.28, 0.14). Here k is in the reciprocal axes of the conventional cell."]}, "run_times": {"relaxation_and_ground_state": ["The learned potential PET-MAD, first guess at the structure, which DFT may not use (72 atoms): 1.8 min on 4 vCPUs (AMD EPYC).", "r²SCAN+rVV10 single point, 2 runs (72 atoms, 12 k-points, spin-polarised): 29 to 31 s each on 16 vCPUs (Intel Xeon).", "r²SCAN+rVV10 relaxation, 5 runs (72 atoms): from 15 s (12 k-points, 2 steps) to 1.9 min (72 k-points, 2 steps) on 16 vCPUs (Intel Xeon), summing to 4.8 min.", "r²SCAN+rVV10 single point with band energies, 3 runs (72 atoms, 18 k-points): from 55 s (bands at 69 k-points) to 90 s (bands at 60 k-points) on 16 vCPUs (Intel Xeon), summing to 3.9 min.", "Together these used 2.7 vCPU-hours."]}}